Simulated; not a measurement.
{"formula": "LaZn3Ga2", "space_group": "C2/m", "property": "plasma frequency and Fermi velocity", "method": {"name": "r²SCAN", "program": "The DFT code and BoltzTraP2 26.3.1", "known_error": "In our tests on 28 metals, its plasma frequencies missed the measured ones by 13% in the median and were mostly too high, most of all in the magnets Fe and FeSn, at 1.7 and 2.6 times the measured."}, "notes": ["BoltzTraP2 interpolated the bands from 282 irreducible k-points. The sums over the Fermi surface are at 300 K, without spin–orbit coupling. The plasma frequency is Drude's, unscreened. All electrons are taken to have one mean free path λ, which isn't calculated. Correlations that make electrons heavier are left out."], "values": {"plasma_frequency_eV": 3.73, "rms_fermi_velocity_1e5_m_per_s": 6.76, "resistivity_times_mean_free_path_1e-16_ohm_m2": 25.0, "lowest_plasma_frequency_eV": 3.27, "highest_plasma_frequency_eV": 3.98, "resistivity_times_mean_free_path_along_best_axis_1e-16_ohm_m2": 22.6, "resistivity_times_mean_free_path_along_worst_axis_1e-16_ohm_m2": 31.3}, "structure": {"cell": {"a": 15.541, "b": 4.211, "c": 7.632, "beta": 114.83}, "sites": [["La", "4i", 0.1508, 0, 0.0778], ["Zn", "4i", 0.0314, 0, 0.3684], ["Zn", "4i", 0.3149, 0, 0.5486], ["Zn", "4i", 0.3998, 0, 0.3113], ["Ga", "4i", 0.1918, 0, 0.6892], ["Ga", "4i", 0.4794, 0, 0.8249]], "relaxed_in": "r²SCAN", "starting_structure": "a calculated one from the Alexandria database"}, "ground_state": {"method": "r²SCAN", "program": "dft", "energy_above_hull_meV_per_atom": 65, "magnetic_order": "none"}, "notes_on_the_results": {"notes": ["The plasma frequency is 3.98 eV along b, 3.89 at 8° from [10−1] and 3.27 at 29° from the normal to the ab plane, with a root mean square of 3.73. On their own k-mesh, these sums have 0.22 states per eV and atom at the Fermi level.", "The resistivity times λ is 22.6 × 10⁻¹⁶ Ω m² along b, 22.7 at 8° from [10−1] and 31.3 at 28° from the normal to the ab plane, with a harmonic mean of 25.0."]}, "run_times": {"this_property": ["r²SCAN single point with band energies, 3 runs (12 atoms, 200 k-points): from 14 s (bands at 112 k-points) to 24 s (bands at 320 k-points) on 16 vCPUs (AMD EPYC), summing to 54 s.", "BoltzTraP2, band interpolation and Boltzmann transport, 2 runs (12 atoms): 3 s (4 bands, 112 irreducible k-points) and 5 s (6 bands, 282 irreducible k-points) on 4 vCPUs (Intel Xeon).", "Together these used 15 vCPU-minutes."]}}